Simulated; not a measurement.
{"material": "A stack of MoS₂, WS₂ and WS₂, from the bottom, stacked as AbA CaC BcB", "series": ["A stack of MoS₂, WS₂ and WS₂, from the bottom: the stacking changes"], "method": "Plane-wave PAW DFT in VASP, with static nuclei and a dipole correction, for a free-standing stack. It's relaxed in r²SCAN+rVV10 at 380 eV and 12×12 k-points, and again in each of rev-vdW-DF2, optB86b-vdW and LDA, on that method's own lattice. The layers are strained to one lattice, at which their tensions cancel, so there is no moiré. HSE06-D3(BJ) gives single points on the r²SCAN+rVV10 structures, at 350 eV and 9×9 k-points. Levels are generalised Kohn–Sham ones, on the mesh and the lines of symmetry, or for HSE06 on its mesh and at the main method's edges and valleys. Spin–orbit coupling is left out unless it's named, and starts with spin were tried in r²SCAN+rVV10. Each layer's type of structure is assumed, and it may never have been made in that form. The stacking is chosen, and keeps its threefold symmetry. It needn't be the lowest. The FFT grids are set by hand, so that compared runs share them, and VASP warns wherever one is under its accurate size.", "definitions": "A stacking's letters are its planes' sites from the bottom, with capitals for the anions and a space between layers. Two layers are parallel if the sites run the same way from the first plane of each to its second. The binding energy is against the layers alone on the same lattice, per area of one interface, and a spacing is between the facing planes of atoms. The potential's step is the electrostatic potential in the vacuum above less that below, and so is positive where the dipole points up. An electron's vacuum level is that much higher below than above. The polarisation is the dipole per area, which is ε₀ times the step. The moved electrons are those that cross the middle of a gap as the layers are put together.", "known_errors": ["Against measurements, r²SCAN+rVV10's mean absolute error, as a share of their mean, is 16% for the steps of BN's and four dichalcogenides' parallel stacks of 2 to 6 layers (chiefly Wang et al., arXiv:2108.07659, and Cao et al., arXiv:2407.20303; 14 values, mostly too low; 18% in changes between like cases, with 13 of 16 the right way; mark met); 0.3% for hexagonal layers' lattice constants, against their bulk crystals' (11 values, mostly too high; 2.2% in changes between like cases, with 53 of 53 the right way; mark met); 1.6% for the distances between layers' middles, against their bulk crystals' (13 values, mostly too high; 3.4% in changes between like cases, with 67 of 67 the right way; mark met). The marks are our own, and were set beforehand.", "r²SCAN+rVV10's steps are 10% off measured ones in bilayers and 20% in thicker stacks, for BN and dichalcogenides. It puts MoS₂'s above those of WS₂, MoSe₂ and WSe₂, where the one study of all four puts it lowest.", "The LDA has no long-range dispersion. Its binding energies in an early sample of bilayers differ from r²SCAN+rVV10's by 34% (144 cases, mostly below, and 50% at worst).", "Band edges and gaps weren't checked against measurements. These methods' gaps, HSE06's included, are usually under a free layer's quasiparticle gap."], "layers": [{"layer": "MoS₂", "structure": "trigonal prismatic (H)", "r²SCAN+rVV10": {"own_lattice_constant_A": 3.171, "strain_percent": 0.05, "size_of_its_own_step_V": 0.0}}, {"layer": "WS₂", "structure": "trigonal prismatic (H)", "r²SCAN+rVV10": {"own_lattice_constant_A": 3.173, "strain_percent": -0.02, "size_of_its_own_step_V": 0.0}}], "each_layer_against_the_one_below": ["parallel", "parallel"], "lattice_constant_A": {"r²SCAN+rVV10": 3.173, "rev-vdW-DF2": 3.168, "optB86b-vdW": 3.166, "LDA": 3.127}, "binding_energy_meV_per_A2": {"r²SCAN+rVV10": 21.98, "LDA": 12.27}, "spacings_from_the_bottom_A": {"r²SCAN+rVV10": [3.113, 3.132], "rev-vdW-DF2": [3.031, 3.049], "optB86b-vdW": [3.051, 3.07], "LDA": [2.911, 2.939]}, "potential's_step_mV": {"r²SCAN+rVV10": 140.3, "rev-vdW-DF2": 159.7, "optB86b-vdW": 150.7, "LDA": 202.9, "HSE06-D3(BJ)": 122.2}, "methods_agree_on_its_sign": "yes", "polarisation_pC_per_m": {"r²SCAN+rVV10": 1.242, "rev-vdW-DF2": 1.414, "optB86b-vdW": 1.334, "LDA": 1.797, "HSE06-D3(BJ)": 1.082}, "electrons_moved_up_across_each_gap_1e12_per_cm2": {"r²SCAN+rVV10": [-2.71, -1.6]}, "gap_eV": {"r²SCAN+rVV10": 1.116, "rev-vdW-DF2": 1.109, "rev-vdW-DF2 with spin–orbit coupling": 1.059, "optB86b-vdW": 1.132, "LDA": 1.056, "HSE06": 1.482}, "valence_and_conduction_edges_against_the_vacuum_above_eV": {"r²SCAN+rVV10": [-5.37, -4.254], "rev-vdW-DF2": [-5.386, -4.277], "rev-vdW-DF2 with spin–orbit coupling": [-5.38, -4.322], "optB86b-vdW": [-5.363, -4.231], "LDA": [-5.282, -4.226], "HSE06": [-5.588, -4.106]}, "their_places": {"r²SCAN+rVV10": ["Γ, with 18%, 61% and 21% on the layers from the bottom", "K, with 100%, 0% and 0% on the layers from the bottom"], "rev-vdW-DF2 with spin–orbit coupling": ["Γ, with 20%, 61% and 19% on the layers from the bottom", "0.53 of the way from Γ to K, with 31%, 40% and 29% on the layers from the bottom"], "HSE06": ["Γ, with 16%, 62% and 22% on the layers from the bottom", "K, with 100%, 0% and 0% on the layers from the bottom"]}, "r²SCAN+rVV10_structure": {"cell_A": [[2.7476, -1.5863, 0.0], [2.7476, 1.5863, 0.0], [0.0, 0.0, 30.0]], "fractional_positions": {"S": "0.0000 0.0000 0.2398; 0.0000 0.0000 0.3436; 0.6667 0.6667 0.4474; 0.6667 0.6667 0.5517; 0.3333 0.3333 0.6561; 0.3333 0.3333 0.7605", "Mo": "0.3333 0.3333 0.2917", "W": "0.0000 0.0000 0.4996; 0.6667 0.6667 0.7083"}}, "run_times": ["r²SCAN+rVV10 relaxation in VASP, 8 runs (3 atoms): 62 to 117 s each on 8 vCPUs (AMD EPYC, Intel Xeon).", "r²SCAN+rVV10 relaxation in VASP, 5 runs (3 to 9 atoms): 91 to 595 s each on 16 vCPUs (AMD EPYC).", "r²SCAN+rVV10 single point and bands in VASP (9 atoms): 307 s on 16 vCPUs (AMD EPYC).", "rev-vdW-DF2 relaxation in VASP, 11 runs (3 to 9 atoms): 29 to 249 s each on 8 vCPUs (AMD EPYC, Intel Xeon).", "rev-vdW-DF2 single point and bands in VASP (9 atoms): 142 s on 16 vCPUs (Intel Xeon).", "rev-vdW-DF2 single point and bands with spin–orbit coupling in VASP (9 atoms): 551 s on 32 vCPUs (AMD EPYC).", "optB86b-vdW relaxation in VASP, 11 runs (3 to 9 atoms): 37 to 278 s each on 8 vCPUs (AMD EPYC, Intel Xeon).", "optB86b-vdW single point and bands in VASP (9 atoms): 195 s on 16 vCPUs (AMD EPYC).", "LDA relaxation in VASP, 11 runs (3 to 9 atoms): 23 to 205 s each on 8 vCPUs (AMD EPYC, Intel Xeon).", "LDA single point and bands in VASP (9 atoms): 205 s on 16 vCPUs (AMD EPYC).", "r²SCAN+rVV10 single points with spin in VASP (9 atoms): 973 s on 16 vCPUs (AMD EPYC).", "r²SCAN+rVV10 single points of the layers, together and alone, in VASP (9 atoms): 372 s on 16 vCPUs (AMD EPYC).", "HSE06-D3(BJ) single point in VASP (9 atoms): 2,564 s on 32 vCPUs (Intel Xeon)."]}